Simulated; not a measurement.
{"material": "HfO2 with La on 6.25% of the cation sites and V on 6.25% of the cation sites, stress-free", "series": ["HfO2 with 2 La on cation sites and 2 X on cation sites, in a cell of 32 formula units, stress-free: the element X changes", "Fluorite oxides with 2 La on cation sites and 2 V on cation sites, in a cell of 32 formula units, stress-free: the host changes", "HfO2 with 2 X on cation sites and 2 V on cation sites, in a cell of 32 formula units, stress-free: the element X changes", "HfO2 with n La on cation sites and n V on cation sites, in a cell of 32 formula units, stress-free: the number n changes"], "method": "Plane-wave PAW DFT in our DFT code, with static nuclei, in a neutral periodic cell of 32 formula units, Hf28La2V2O64. Structures were searched with the learned potential PET-MAD, which also proposed the steps, and relaxed on r²SCAN+rVV10's forces at the k-point (¼, ¼, ¼). Values in r²SCAN, PBEsol and LDA are each relaxed again in that functional, on its own lattice, and HSE06's are single points on the r²SCAN+rVV10 structures. Energies, gaps and charges are taken on four k-points that include Γ, after a search for lower electronic states, which also tries spin in the main method, and in the others if the gap is narrow. A gap is between the last filled and the first empty level there, a defect's included. The smooth cutoff is centred at 570 eV, or 510 eV in HSE06. The cell's edges are free and its angles held. The polar phase's long axis is a, its polar and spacer layers alternate along b, and its polar axis is c. Space groups are those of the pure oxides. The starting state was tested for a plateau by relaxing its atoms further, towards 0.001 eV/Å, and then its cell if they moved, and any fall of over 0.5 meV per formula unit was kept. The reversed states and any minimum on a route weren't tested so. The cations are in one fixed quasi-random arrangement. VASP 6.6.1 repeated the r²SCAN+rVV10 points at (¼, ¼, ¼) and 600 eV. Coordinations are Hoppe's effective ones, with their weighted bond lengths. The dopants' and vacancies' sites aren't searched again in the reversed state, so it can differ in energy. Uniform reversal is a climbing elastic band on which the rows of anions along c are held in step, as is the ions' net shift along a and b. The atoms are otherwise free. A barrier is its top over the starting state. That top wasn't tested for a second unstable direction, so a lower way may lie beside it. The polarisation is half the charge that a reversal moves along c, by Berry phases. Those phases, and the images' and the reversed state's energies, are at (¼, ¼, ¼). The steepest slope is the field along c at which the band's own path would run downhill throughout. Nothing is relaxed in a field, so it only estimates the intrinsic coercive field. Real films switch by nuclei and moving walls, at lower fields. The free path holds no atoms, and its barrier depends on the cell's size. It was searched with PET-MAD, on which its way between the saddles rests. The other methods have only the saddle that is highest in the main one.", "known_errors": ["The checks against measurements give mean differences, for r²SCAN+rVV10 unless another method is named. Our marks were set beforehand. A value's is in brackets, and changes between compositions or stresses have to be within 50% of their size, with 80% going the right way.", "The polarisation by the tetragonal route, against spontaneous ones inferred from Y-doped HfO2 films: 12% off on 3 values (mark 20%). This met our marks.", "That polarisation, against √3 times the remanent one of (111) HfO2 films with Ce, Y or Zr: 2.1 times as large on 5 values (mark 20%); the changes are 46% off; 2 of 2 go the right way. This missed our marks. A remanent value counts only the part of a film that is polar and switches.", "The steepest slope of a uniform reversal's energy against its polarisation, on the route where it's least, against the coercive fields along c of (111) HfO2 films with Ce, Y or Zr: 7.7 times as large on 5 values (mark 50%). This missed our marks. Films switch by nuclei and moving walls.", "Barriers have no measured values. Other dopants weren't checked, nor the effects of vacancies or strain.", "VASP's r²SCAN+rVV10 differs by 4% on 22 barriers (of 74 meV per formula unit on average).", "In undoped crystals, on 24 barriers (of 106 meV per formula unit on average), the differences from the RPA are 5% for r²SCAN+rVV10, 7% for r²SCAN, 5% for PBEsol, 9% for LDA and 12% for HSE06.", "The free path is searched twice, the second time harder, and the lower sound one is kept. ", "Our DFT code warns that the Berry phases' mesh is coarse, but 2×2×4 k-points changed 15 polarisations by 0.3% at most.", "Another quasi-random arrangement of the dopants changed 48 uniform barriers by 11% on average, and 37 meV per formula unit at most."], "doubts": ["Some of these results are doubtful; see the notes after them."], "starting_state": {"r²SCAN+rVV10": {"a_b_c_A": [5.29, 5.044, 5.085], "volume_per_cation_site_A3": 33.92, "by_element": {"La": {"coordination": 6.8, "bond_A": 2.374, "bader_charge_e": 2.15}, "Hf": {"coordination": 6.5, "bond_A": 2.125, "bader_charge_e": 2.73}, "V": {"coordination": 4.4, "bond_A": 1.819, "bader_charge_e": 2.35}, "O": {"coordination": 3.1, "bond_A": 2.099, "bader_charge_e": -1.33}}, "mean_anion_shifts_from_fluorite_A": {"tetragonal_along_a": 0.367, "polar_along_c": 0.242, "antipolar_along_c": 0.253}}, "gap_eV": {"r²SCAN+rVV10": 2.03, "HSE06": 3.2}}, "uniform_reversal": {"by the tetragonal structure": {"motion": "The threefold oxygens go back through their fluorite sites, and the same layers end polar.", "barrier_meV_per_formula_unit": {"r²SCAN+rVV10": 17.5, "r²SCAN": 14.0, "PBEsol": 19.0, "LDA": 23.7, "HSE06": 10.4, "r²SCAN+rVV10 in VASP": 20.6}, "HSE06_along_the_band": {"about": "The r²SCAN+rVV10 top is image 9, where the start is 0. HSE06 was run on each inner image whose r²SCAN+rVV10 energy over the start is positive and exceeds 80% of HSE06's at that top, and its highest counts as its top. Its own path wasn't relaxed.", "energy_by_image_meV_per_formula_unit": {"2": 8.0, "3": 10.3, "9": 10.4, "10": 5.3}}, "polarisation_uC_per_cm2": {"r²SCAN+rVV10": 43.7, "r²SCAN": 39.6, "PBEsol": 44.3, "LDA": 48.6}, "steepest_slope_as_a_field_there_and_back_MV_per_cm": {"r²SCAN+rVV10": [9.4, 11.3], "r²SCAN": [6.6, 15.8], "PBEsol": [8.8, 10.5], "LDA": [10.5, 11.3]}, "reversed_state's_energy_meV_per_formula_unit": {"r²SCAN+rVV10": -5.6, "r²SCAN": -8.1, "PBEsol": -3.4, "LDA": -3.5}, "r²SCAN+rVV10": {"tetragonal_minimum": "a distorted one, in which only 57% of the Hf and Zr that could have eight bonds keep them", "note": "A structure on the way lies below both polar states, so they're only metastable against it.", "anions'_mean_travel_against_the_cations_A": 0.477, "effective_charge_of_an_anion_over_that_travel_e": -1.94, "images": {"charge_switched_uC_per_cm2": [0.0, 6.3, 12.9, 19.1, 27.7, 35.9, 43.7, 49.9, 59.6, 70.4, 76.4, 81.8, 87.4], "energy_meV_per_formula_unit": [0.0, 5.3, 13.5, 16.4, 7.1, -12.1, -21.0, -14.0, 4.7, 17.4, 12.3, 1.3, -5.6], "largest_force_left_eV_per_A": 0.06}}, "top": {"r²SCAN+rVV10": {"a_b_c_A": [5.291, 5.075, 5.084], "volume_per_cation_site_A3": 34.13, "by_element": {"La": {"coordination": 7.0, "bond_A": 2.39, "bader_charge_e": 2.16}, "Hf": {"coordination": 6.2, "bond_A": 2.113, "bader_charge_e": 2.73}, "V": {"coordination": 4.2, "bond_A": 1.789, "bader_charge_e": 2.35}, "O": {"coordination": 2.9, "bond_A": 2.083, "bader_charge_e": -1.33}}, "mean_anion_shifts_from_fluorite_A": {"tetragonal_along_a": 0.353, "polar_along_c": -0.136, "antipolar_along_c": -0.16}}, "gap_eV": {"r²SCAN+rVV10": 2.42, "HSE06": 3.59}}}, "with the layers changing roles": {"motion": "The spacer layers turn polar as the polar ones turn into spacers. Halfway is the Pbcn structure, or the tetragonal one where the antipolar shift vanishes.", "barrier_meV_per_formula_unit": {"r²SCAN+rVV10": 43.4, "r²SCAN": 21.9, "PBEsol": 45.7, "HSE06": 12.7, "r²SCAN+rVV10 in VASP": 50.8}, "HSE06_along_the_band": {"about": "The r²SCAN+rVV10 top is image 4, where the start is 0. HSE06 was run on each inner image whose r²SCAN+rVV10 energy over the start is positive and exceeds 80% of HSE06's at that top, and its highest counts as its top. Its own path wasn't relaxed.", "energy_by_image_meV_per_formula_unit": {"1": 0.8, "2": 7.6, "3": 12.7, "4": 5.1, "5": -4.7, "6": -14.6, "7": -8.5, "8": 1.0, "9": 7.8, "10": 7.6, "11": 1.9}}, "another_way": "In r²SCAN+rVV10 this band keeps an antipolar shift halfway, as the Pbcn structure does. A second band to the same state, begun by the tetragonal structure, has a barrier of 25.5 meV per formula unit. So this route's other values aren't for the lowest way to that state.", "polarisation_uC_per_cm2": {"r²SCAN+rVV10": 43.6, "r²SCAN": 40.2, "PBEsol": 44.6, "LDA": 51.8}, "steepest_slope_as_a_field_there_and_back_MV_per_cm": {"r²SCAN+rVV10": [8.8, 9.2], "r²SCAN": [5.7, 11.6], "PBEsol": [8.8, 9.3]}, "reversed_state's_energy_meV_per_formula_unit": {"r²SCAN+rVV10": 5.1, "r²SCAN": 2.8, "PBEsol": 5.8, "LDA": 2.7}, "no_field": "In LDA the band takes another way, or is too irregular for one.", "antipolar_shift_near_halfway_A": {"r²SCAN+rVV10": 0.34, "r²SCAN": 0.38, "PBEsol": 0.34, "LDA": 0.02}, "r²SCAN+rVV10": {"anions'_mean_travel_against_the_cations_A": 0.476, "effective_charge_of_an_anion_over_that_travel_e": -1.94, "images": {"charge_switched_uC_per_cm2": [0.0, 8.8, 19.5, 29.4, 38.9, 43.8, 46.2, 50.4, 56.6, 62.9, 70.7, 79.1, 87.2], "energy_meV_per_formula_unit": [0.0, 6.2, 22.2, 38.6, 43.3, 41.6, 39.3, 40.6, 42.3, 40.1, 29.3, 13.3, 5.1], "largest_force_left_eV_per_A": 0.05}}, "top": {"r²SCAN+rVV10": {"a_b_c_A": [5.568, 5.005, 5.134], "volume_per_cation_site_A3": 35.77, "by_element": {"La": {"coordination": 6.3, "bond_A": 2.365, "bader_charge_e": 2.16}, "Hf": {"coordination": 5.7, "bond_A": 2.082, "bader_charge_e": 2.73}, "V": {"coordination": 4.6, "bond_A": 1.823, "bader_charge_e": 2.38}, "O": {"coordination": 2.7, "bond_A": 2.058, "bader_charge_e": -1.34}}, "mean_anion_shifts_from_fluorite_A": {"tetragonal_along_a": 0.501, "polar_along_c": 0.034, "antipolar_along_c": 0.319}}, "gap_eV": {"r²SCAN+rVV10": 2.42, "HSE06": 3.58}}}, "across the cation planes": {"motion": "The threefold oxygens go on through a plane of cations, by the Pbcm structure. That moves charge the opposite way to the other two routes.", "barrier_meV_per_formula_unit": {"r²SCAN+rVV10": 128.4, "r²SCAN": 145.5, "PBEsol": 128.4, "LDA": 121.9, "HSE06": 164.2, "r²SCAN+rVV10 in VASP": 129.4}, "polarisation_uC_per_cm2": {"r²SCAN+rVV10": 78.2, "r²SCAN": 80.9, "PBEsol": 77.8, "LDA": 73.2}, "steepest_slope_as_a_field_there_and_back_MV_per_cm": {"r²SCAN+rVV10": [14.4, 10.0], "r²SCAN": [15.2, 10.4], "PBEsol": [14.9, 10.7], "LDA": [15.6, 12.8]}, "reversed_state's_energy_meV_per_formula_unit": {"r²SCAN+rVV10": 14.6, "r²SCAN": 11.8, "PBEsol": 14.7, "LDA": 11.7}, "r²SCAN+rVV10": {"anions'_mean_travel_against_the_cations_A": 0.807, "effective_charge_of_an_anion_over_that_travel_e": -2.05, "images": {"charge_switched_uC_per_cm2": [0.0, 7.4, 18.2, 29.6, 42.5, 56.5, 72.4, 93.0, 111.1, 125.1, 136.2, 147.1, 156.3], "energy_meV_per_formula_unit": [0.0, 8.7, 31.1, 63.1, 99.2, 121.5, 128.1, 114.0, 85.1, 56.5, 35.4, 19.6, 14.6], "largest_force_left_eV_per_A": 0.07}}, "top": {"r²SCAN+rVV10": {"a_b_c_A": [5.246, 4.967, 5.044], "volume_per_cation_site_A3": 32.86, "by_element": {"La": {"coordination": 6.9, "bond_A": 2.397, "bader_charge_e": 2.13}, "Hf": {"coordination": 6.3, "bond_A": 2.122, "bader_charge_e": 2.71}, "V": {"coordination": 5.2, "bond_A": 1.872, "bader_charge_e": 2.34}, "O": {"coordination": 3.0, "bond_A": 2.094, "bader_charge_e": -1.33}}, "mean_anion_shifts_from_fluorite_A": {"tetragonal_along_a": 0.366, "polar_along_c": 0.616, "antipolar_along_c": 0.62}}, "gap_eV": {"r²SCAN+rVV10": 1.95, "HSE06": 3.06}}}}, "easiest_uniform_route": {"r²SCAN+rVV10": "by the tetragonal structure", "r²SCAN": "by the tetragonal structure", "PBEsol": "by the tetragonal structure", "HSE06": "by the tetragonal structure", "r²SCAN+rVV10 in VASP": "by the tetragonal structure", "note": "r²SCAN+rVV10 counts the second band with the layers changing roles. The other methods have only the first bands."}, "lowest_free_path_found": {"search": "PET-MAD relaxed 14 paths, towards 3 reversed states. The one that was kept, by its r²SCAN+rVV10 top, began as the route by the tetragonal structure, taken as a moving front. It has 4 high summits in PET-MAD, of which r²SCAN+rVV10 refined 1. No path began from the second, lower band with the layers changing roles, which might have led to a lower one.", "barrier_meV_per_formula_unit": {"r²SCAN+rVV10": 5.8, "PBEsol": 8.2, "LDA": 8.5, "r²SCAN+rVV10 in VASP": 8.9}, "PET-MAD": {"deepest_well_on_the_way_under_both_polar_states_meV_per_formula_unit": 14}, "r²SCAN+rVV10": {"barrier_eV_per_cell": 0.19, "barrier_over_the_lowest_uniform_one": 0.33, "rows_of_oxygen_at_the_top": {"under a fifth of the way": 0, "on their way": 4, "over four fifths of the way": 4}}, "top": {"r²SCAN+rVV10": {"a_b_c_A": [5.315, 5.046, 5.094], "volume_per_cation_site_A3": 34.16, "by_element": {"La": {"coordination": 7.4, "bond_A": 2.407, "bader_charge_e": 2.16}, "Hf": {"coordination": 6.1, "bond_A": 2.112, "bader_charge_e": 2.73}, "V": {"coordination": 4.7, "bond_A": 1.819, "bader_charge_e": 2.37}, "O": {"coordination": 2.9, "bond_A": 2.085, "bader_charge_e": -1.34}}, "mean_anion_shifts_from_fluorite_A": {"tetragonal_along_a": 0.362, "polar_along_c": -0.115, "antipolar_along_c": -0.178}}, "gap_eV": {"r²SCAN+rVV10": 2.4, "HSE06": 3.58}}}, "changes": {"from": "HfO2, stress-free", "the barrier to uniform reversal by the tetragonal structure, in meV per formula unit": {"r²SCAN+rVV10": -68.1, "r²SCAN": -70.6, "PBEsol": -60.8, "LDA": -55.2, "HSE06": -69.8, "methods_agree_on_the_sign": "yes"}, "the barrier to uniform reversal with the layers changing roles, in meV per formula unit": {"r²SCAN+rVV10": -49.4, "r²SCAN": -43.6, "PBEsol": -44.6, "HSE06": -39.3, "methods_agree_on_the_sign": "yes among these, but there is no value in LDA"}, "the barrier to uniform reversal across the cation planes, in meV per formula unit": {"r²SCAN+rVV10": -39.3, "r²SCAN": -36.5, "PBEsol": -42.1, "LDA": -44.3, "HSE06": -35.9, "methods_agree_on_the_sign": "yes"}, "the barrier on the lowest free path found, in meV per formula unit": {"r²SCAN+rVV10": -55.1, "PBEsol": -51.8, "LDA": -51.2, "methods_agree_on_the_sign": "yes among these, but there is no value in r²SCAN", "note": "The two paths lead to different reversed states, by different routes, which the methods can rank differently."}, "the polarisation that reverses by the tetragonal structure, in μC/cm²": {"r²SCAN+rVV10": -10.2, "r²SCAN": -12.6, "PBEsol": -10.1, "LDA": -8.3, "methods_agree_on_the_sign": "yes"}, "the polarisation that reverses across the cation planes, in μC/cm²": {"r²SCAN+rVV10": 10.0, "r²SCAN": 11.6, "PBEsol": 10.1, "LDA": 5.8, "methods_agree_on_the_sign": "yes"}}, "r²SCAN+rVV10_structure_at_the_top_by_the_tetragonal_structure": {"cell_A": [[10.581, 0.0, 0.0], [0.0, 10.15, 0.0], [0.0, 0.0, 10.169]], "fractional_positions": {"La": "0.0019 0.9953 0.0293; 0.4995 0.5043 0.5250", "Hf": "0.9916 0.0167 0.5262; 0.0056 0.2493 0.2695; 0.0180 0.2460 0.7773; 0.9862 0.4948 0.0231; 0.9918 0.5102 0.5238; 0.9981 0.7525 0.2828; 0.0180 0.7429 0.7768; 0.2775 0.0011 0.2681; 0.2603 0.0006 0.7741; 0.2494 0.2449 0.0226; 0.2421 0.2468 0.5296; 0.2526 0.5024 0.7818; 0.2471 0.7283 0.0363; 0.2292 0.7576 0.5166; 0.5050 0.9989 0.0185; 0.4888 0.0062 0.5271; 0.5123 0.2451 0.2740; 0.5065 0.2464 0.7796; 0.4971 0.5034 0.0197; 0.5142 0.7462 0.2714; 0.7609 0.0093 0.2818; 0.7666 0.0128 0.7759; 0.7358 0.2450 0.0282; 0.7379 0.2430 0.5287; 0.7662 0.5098 0.2726; 0.7657 0.5028 0.7682; 0.7380 0.7491 0.0215; 0.7447 0.7533 0.5269", "V": "0.2733 0.4938 0.2744; 0.5142 0.7492 0.7630", "O": "0.1579 0.1203 0.1654; 0.0987 0.1498 0.4142; 0.1462 0.1156 0.6516; 0.1261 0.1227 0.8939; 0.0763 0.3386 0.1040; 0.1775 0.3913 0.3651; 0.0848 0.3587 0.6166; 0.1645 0.3588 0.8744; 0.1693 0.5778 0.1685; 0.0905 0.6444 0.4149; 0.1529 0.6179 0.6527; 0.1029 0.6144 0.9099; 0.0981 0.8162 0.1287; 0.1638 0.8796 0.3729; 0.0801 0.8599 0.6213; 0.1788 0.8495 0.8740; 0.4050 0.1294 0.1517; 0.3544 0.1263 0.4082; 0.3940 0.1375 0.6553; 0.3629 0.1075 0.9085; 0.3312 0.3943 0.1356; 0.4082 0.3780 0.3654; 0.3340 0.3866 0.6418; 0.4066 0.3636 0.8980; 0.4064 0.6342 0.1482; 0.3368 0.6256 0.3878; 0.4006 0.6626 0.6768; 0.3460 0.6028 0.9168; 0.3401 0.8924 0.1065; 0.4197 0.8856 0.3692; 0.3256 0.9072 0.6055; 0.4321 0.8695 0.8483; 0.6452 0.0999 0.1415; 0.6051 0.1184 0.3983; 0.6410 0.1002 0.6436; 0.6102 0.1301 0.8973; 0.5792 0.3465 0.1195; 0.6719 0.3587 0.3699; 0.6018 0.3453 0.6422; 0.6601 0.3853 0.8868; 0.6528 0.6015 0.1292; 0.6201 0.6244 0.3798; 0.6563 0.6278 0.6554; 0.5849 0.6456 0.8889; 0.5834 0.8478 0.1223; 0.6644 0.8684 0.3831; 0.5758 0.8495 0.6318; 0.6698 0.8876 0.8932; 0.8805 0.1443 0.1594; 0.8549 0.1411 0.4035; 0.8948 0.1474 0.6492; 0.8585 0.1498 0.8942; 0.8298 0.3956 0.1113; 0.9298 0.4083 0.3563; 0.8310 0.4065 0.6012; 0.9222 0.4021 0.8524; 0.9073 0.6240 0.1548; 0.8531 0.6438 0.3999; 0.9022 0.6423 0.6488; 0.8487 0.6343 0.8998; 0.8318 0.8731 0.1413; 0.9215 0.9099 0.3691; 0.8266 0.9107 0.6076; 0.9141 0.8900 0.8466"}}, "notes_on_the_results": {"doubts": ["In LDA the band with the layers changing roles settled on another way than in r²SCAN+rVV10, so its top (38.6 meV per formula unit) isn't counted as this route's barrier.", "In PET-MAD the free path passes through a structure 14 meV per formula unit below both polar states. The barrier that is given counts from the start, and the climb out of that structure is larger.", "The structure found as the free path's top lies no higher than an end of its path in r²SCAN (-21.5 meV per formula unit) and HSE06 (-1.2 meV per formula unit), so it's no top there, and isn't given as a barrier."]}, "run_times": ["tighter r²SCAN+rVV10 relaxations of the phases in our DFT code, 13 runs (96 atoms): 67 to 121 s each on 8 vCPUs (AMD EPYC 9755).", "one route's r²SCAN+rVV10 relaxations and elastic bands in our DFT code, with starts and steps from PET-MAD, 5 runs (96 atoms): 852 to 1,894 s each on 8 vCPUs (AMD EPYC 9755).", "a search for paths with PET-MAD, and its r²SCAN+rVV10 saddles in our DFT code, 2 runs (96 atoms): 1,009 to 1,694 s each on 16 vCPUs (AMD EPYC 9755).", "r²SCAN+rVV10 single points in our DFT code, with a search for lower electronic states and Bader charges (96 atoms): 2,564 s on 8 vCPUs (AMD EPYC 9755).", "the phases, bands and saddle relaxed again in r²SCAN, in our DFT code, with steps from PET-MAD (96 atoms): 2,698 s on 8 vCPUs (AMD EPYC 9755).", "tighter r²SCAN relaxations of the phases in our DFT code (96 atoms): 334 s on 8 vCPUs (AMD EPYC 9755).", "r²SCAN single points in our DFT code, with a search for lower electronic states (96 atoms): 1,059 s on 8 vCPUs (AMD EPYC 9755).", "the phases, bands and saddle relaxed again in PBEsol, in our DFT code, with steps from PET-MAD (96 atoms): 1,872 s on 8 vCPUs (AMD EPYC 9755).", "tighter PBEsol relaxations of the phases in our DFT code (96 atoms): 436 s on 8 vCPUs (AMD EPYC 9755).", "PBEsol single points in our DFT code, with a search for lower electronic states (96 atoms): 253 s on 8 vCPUs (AMD EPYC 9755).", "the phases, bands and saddle relaxed again in LDA, in our DFT code, with steps from PET-MAD (96 atoms): 3,691 s on 8 vCPUs (AMD EPYC 9755).", "tighter LDA relaxations of the phases in our DFT code (96 atoms): 254 s on 8 vCPUs (AMD EPYC 9755).", "LDA single points in our DFT code, with a search for lower electronic states (96 atoms): 232 s on 8 vCPUs (AMD EPYC 9755).", "HSE06 single points in our DFT code, with a search for lower electronic states, 3 runs (96 atoms): 48 to 109 s each on one H100.", "r²SCAN+rVV10 single points in our DFT code, with a search for lower electronic states and Berry phases (96 atoms): 3,020 s on 8 vCPUs (AMD EPYC 9755).", "r²SCAN single points in our DFT code, with a search for lower electronic states and Berry phases (96 atoms): 3,027 s on 8 vCPUs (AMD EPYC 9755).", "PBEsol single points in our DFT code, with a search for lower electronic states and Berry phases (96 atoms): 937 s on 8 vCPUs (AMD EPYC 9755).", "LDA single points in our DFT code, with a search for lower electronic states and Berry phases (96 atoms): 879 s on 8 vCPUs (AMD EPYC 9755).", "r²SCAN+rVV10 single points in our DFT code, with a search for lower electronic states, 3 runs (96 atoms): 250 to 322 s each on 8 vCPUs (AMD EPYC 9755)."]}